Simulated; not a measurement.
{"property": "core-level binding energies and their shifts (XPS)", "surface": "bare CoSi₂(111), ending in a Si–Co–Si trilayer", "species": "Co(CO)3(NO) (tricarbonyl(nitrosyl)cobalt), after a reaction on the surface. It is split into C2CoNO3 (bonded to the surface's Co and Si) and CO (bonded to the surface's Co). Within the adsorbate 1 Co–C bond opened.", "structure_from": "r²SCAN+rVV10 in our DFT code relaxed it, after a search with a learned potential. That search was for the whole adsorbate and met this product on the way, so other products may lie lower, and the barrier to it wasn't calculated. In that functional it lies at -2.40 eV from the clean slab and the free adsorbate.", "series": ["Core levels of the products of the adsorption of Co(CO)3(NO) on bare silicides and aluminides, changing the compound"], "slab": "The slab was cut from the bulk crystal, with 3 Si–Co–Si trilayers. The lowest is held at the bulk's places. Here its cell has 54 Si, 28 Co, 3 C, 4 O and N in all, on 1.10 nm², which makes 0.91 of the added species per nm².", "definition": "A binding energy is the energy that takes one electron out of that atom's core shell, with the other electrons relaxed and the nuclei held, as in the main line of an X-ray photoelectron spectrum (XPS). It counts from the Fermi level. For a shift from a gas, the clean face's work function is added. A shift is this line less the other, so that a positive one is a higher binding energy. Its initial-state part is the change in the depth of the shell's Kohn–Sham level without a hole, and its final-state part is the rest, which is negative where the hole is better screened. Satellites, multiplets and vibrations are left out.", "method": "Plane-wave PAW DFT in VASP 6.6.1, in r²SCAN, RPBE and PBEsol, all on that one structure, with a cutoff of 450 eV, real-space projectors, Gaussian smearing of 0.15 eV, a shifted 3×3 mesh, and the Coulomb kernel cut off across the vacuum. The PAW files are Si_GW, Co, C, O and N_GW. Each energy is the difference of two self-consistent total energies, with and without the hole (ΔSCF). The hole is spherical and has no spin, and the rest of the core is frozen. The runs have no spin. The electron goes to the Fermi level. Our own classical correction, for a charge and its mirror image with the calculated dipole, takes out the repulsion of the hole's periodic images. Charges are Bader's, from critic2, and count the hole's own. They're only a rough guide to a shift, since a hole makes its atom's basin swell, and the border between two atoms of one element moves easily. So a species' gain of Bader electrons overstates what the hole draws from the slab, most of all where its atom is bonded to the surface. A bond here is a distance within about 0.4 Å of the sum of two covalent radii.", "scale": "The calculation gives only differences, so each functional is made to match one measured line of each element, which no shift depends on: Co 2p3/2 at 778.06 eV from the Fermi level in CoTe₂ (as given by Shelke et al., 2025); C 1s at 290.84 eV in CH4 gas (as given by Wang and Chong, 2025); O 1s at 539.9 eV in H2O gas (as given by Ozaki et al., 2016); N 1s at 405.52 eV in NH3 gas (as given by Jana and Herbert, 2023); Si 2p3/2 at 107.1 eV in SiH4 gas (our estimate from the 107.3 eV that Ozaki et al., 2016 give for Si 2p, which we take for the doublet's centre).", "known_errors": "Our lab check was on faces of metals, clean and with atoms or small molecules. r²SCAN missed 19 measured shifts of the substrate's own top atoms by 0.07 eV on average, or 20% of their mean size (RPBE by 0.06 eV and PBEsol by 0.06 eV), and by 0.1 at most, and had the right sign in 15 of the 15 of 0.2 eV or more. It missed 34 binding energies by 0.20 eV on average, or 0.05% (RPBE by 0.26 eV and PBEsol by 0.27 eV), and by 0.7 at most. In a change of those from one species or surface to another it missed by 0.29 eV, or 23% of the changes' mean size. That met our own marks. It had no case like this one, with such a species on this sort of substrate, so these values' errors may be larger. A transition metal's own line in a compound is less sure: r²SCAN missed 6 measured shifts of Ti, Cr, Fe and Co between gases by 0.45 eV on average, or 18% (HSE06 by 0.30 eV). The scale of Co is set in a metallic crystal, and carries over to other materials less well. On such scales r²SCAN's binding energies of gases were off from measurements by -0.1 to +0.1 eV for Sn, -1.2 to -0.3 eV for Ti, -1.1 to -0.3 eV for Cr, +0.3 to +0.4 eV for Fe and +0.2 to +0.9 eV for Co (at most 0.3%), and no other element was tested. A distance between such a line and another element's has that error too, and shifts between like compounds should be surer. On the molecules by which we chose the PAW files, r²SCAN's shifts differed on average from those of all-electron PySCF, whose whole core relaxes, by 0.04 eV for Co (5%; 2 molecules; 0.17 eV in the final-state part alone), 0.05 eV for C (1%; 10 molecules; 0.03 eV in the final-state part alone), 0.03 eV for O (2%; 8 molecules; 0.05 eV in the final-state part alone), 0.04 eV for N (1%; 8 molecules; 0.02 eV in the final-state part alone) and 0.18 eV for Si (7%; 6 molecules; 0.11 eV in the final-state part alone). In tests on Al, Cu or Ru, a line moved by 0.02 eV on average and 0.07 at most with the holes twice as far apart, at the same coverage (6 holes, in PBEsol); by 0.01 eV on average and 0.02 at most with a finer k-mesh (6 holes, in PBEsol); by 0.04 eV on average and 0.14 at most with a cutoff of 600 eV and exact projectors (6 holes, in r²SCAN). At the top of a tall species the holes' distance moved one by 0.11 eV. No thicker slab of a metal was tested. No shift of a surface species from a free molecule was checked against measurements, and such a one also has the error of the face's vacuum level. The lines are for this coverage, and include the field of the species in the other cells. In three PBEsol tests outside metals, a quarter of the coverage moved a line by 0.14 to 0.37 eV, or 14 to 27% of the species' change to the vacuum level. A line also depends on its structure: bonds 0.02 Å shorter moved one molecule's Hf 4f by 0.22 eV.", "substrate": {"about": "Its own lines are of a hole in a supercell of 81 atoms of the bulk crystal, at the slab's calculated lattice. The scales' crystals have lattices of their own, so even a pure metal's line can differ a little from the one that sets its scale.", "binding_energy_eV": {"Co 2p3/2": {"r²SCAN": 778.54, "RPBE": 778.61, "PBEsol": 778.59}, "Si 2p3/2": {"r²SCAN": 99.39, "RPBE": 99.5, "PBEsol": 99.58}}, "clean_face's_work_function_eV": {"r²SCAN": 5.29, "RPBE": 5.06, "PBEsol": 5.2}, "work_function_with_the_species_in_r²SCAN_eV": 5.23}, "lines": [{"line": "Co 2p3/2", "atom": "Co1", "which_is": "Co in C2CoNO3, bonded to N and 2 C, and to Si and Co of the surface", "atoms_like_it_with_itself": 1, "bond_lengths_ang": {"N": [1.65], "C": [1.76, 1.78], "surface Si": [2.55], "surface Co": [2.61]}, "height_over_the_clean_face's_outermost_heavy_atom_ang": 1.9, "binding_energy_eV": {"r²SCAN": 779.95, "RPBE": 779.94, "PBEsol": 779.94}, "shifts": [{"from": "the substrate's own line", "eV": {"r²SCAN": 1.41, "RPBE": 1.34, "PBEsol": 1.35}, "initial-state_part_in_r²SCAN_eV": 1.46, "final-state_part_in_r²SCAN_eV": -0.05}, {"from": "free Co(CO)3(NO)'s Co bonded to N and 3 C", "eV": {"r²SCAN": -2.52, "RPBE": -2.58, "PBEsol": -2.55}, "initial-state_part_in_r²SCAN_eV": 0.22, "final-state_part_in_r²SCAN_eV": -2.74}], "in_r²SCAN": {"bader_charge_without_and_with_the_hole_e": [0.5, 0.39], "species'_gain_of_bader_electrons_with_the_hole": 0.83, "correction_for_the_hole's_images_already_included_eV": -0.01}}, {"line": "C 1s", "atom": "C2", "which_is": "C in CO, bonded to O, and to Co of the surface", "atoms_like_it_with_itself": 1, "bond_lengths_ang": {"O": [1.15], "surface Co": [1.73]}, "height_over_the_clean_face's_outermost_heavy_atom_ang": 1.4, "binding_energy_eV": {"r²SCAN": 285.99, "RPBE": 285.83, "PBEsol": 286.05}, "shifts": [{"from": "free Co(CO)3(NO)'s C bonded to O and Co", "eV": {"r²SCAN": -2.59, "RPBE": -2.62, "PBEsol": -2.6}, "initial-state_part_in_r²SCAN_eV": 0.46, "final-state_part_in_r²SCAN_eV": -3.05}], "in_r²SCAN": {"bader_charge_without_and_with_the_hole_e": [0.84, 0.14], "species'_gain_of_bader_electrons_with_the_hole": 1.1, "correction_for_the_hole's_images_already_included_eV": 0.0}}, {"line": "O 1s", "atom": "O3", "which_is": "O in C2CoNO3, bonded to N", "atoms_like_it_with_itself": 1, "bond_lengths_ang": {"N": [1.15]}, "height_over_the_clean_face's_outermost_heavy_atom_ang": 3.3, "binding_energy_eV": {"r²SCAN": 532.68, "RPBE": 532.69, "PBEsol": 532.82}, "shifts": [{"from": "free Co(CO)3(NO)'s O bonded to N", "eV": {"r²SCAN": -2.28, "RPBE": -2.38, "PBEsol": -2.38}, "initial-state_part_in_r²SCAN_eV": 0.56, "final-state_part_in_r²SCAN_eV": -2.84}], "in_r²SCAN": {"bader_charge_without_and_with_the_hole_e": [-0.46, -0.46], "species'_gain_of_bader_electrons_with_the_hole": 0.89, "correction_for_the_hole's_images_already_included_eV": -0.01}}, {"line": "N 1s", "atom": "N4", "which_is": "N in C2CoNO3, bonded to O and Co", "atoms_like_it_with_itself": 1, "bond_lengths_ang": {"O": [1.15], "Co": [1.65]}, "height_over_the_clean_face's_outermost_heavy_atom_ang": 2.5, "binding_energy_eV": {"r²SCAN": 400.44, "RPBE": 400.31, "PBEsol": 400.54}, "shifts": [{"from": "free Co(CO)3(NO)'s N bonded to O and Co", "eV": {"r²SCAN": -2.78, "RPBE": -2.87, "PBEsol": -2.84}, "initial-state_part_in_r²SCAN_eV": 0.53, "final-state_part_in_r²SCAN_eV": -3.31}], "in_r²SCAN": {"bader_charge_without_and_with_the_hole_e": [0.25, -0.33], "species'_gain_of_bader_electrons_with_the_hole": 0.96, "correction_for_the_hole's_images_already_included_eV": 0.0}}, {"line": "O 1s", "atom": "O5", "which_is": "O in CO, bonded to C", "atoms_like_it_with_itself": 1, "bond_lengths_ang": {"C": [1.15]}, "height_over_the_clean_face's_outermost_heavy_atom_ang": 2.6, "binding_energy_eV": {"r²SCAN": 531.96, "RPBE": 531.93, "PBEsol": 532.05}, "shifts": [{"from": "free Co(CO)3(NO)'s O bonded to C", "eV": {"r²SCAN": -2.83, "RPBE": -2.87, "PBEsol": -2.84}, "initial-state_part_in_r²SCAN_eV": -0.07, "final-state_part_in_r²SCAN_eV": -2.76}], "in_r²SCAN": {"bader_charge_without_and_with_the_hole_e": [-1.15, -0.72], "species'_gain_of_bader_electrons_with_the_hole": 0.97, "correction_for_the_hole's_images_already_included_eV": -0.01}}, {"line": "C 1s", "atom": "C6", "which_is": "C in C2CoNO3, bonded to O and Co", "atoms_like_it_with_itself": 2, "bond_lengths_ang": {"O": [1.14], "Co": [1.76]}, "height_over_the_clean_face's_outermost_heavy_atom_ang": 2.5, "binding_energy_eV": {"r²SCAN": 286.39, "RPBE": 286.18, "PBEsol": 286.4}, "shifts": [{"from": "free Co(CO)3(NO)'s C bonded to O and Co", "eV": {"r²SCAN": -2.19, "RPBE": -2.27, "PBEsol": -2.25}, "initial-state_part_in_r²SCAN_eV": 0.41, "final-state_part_in_r²SCAN_eV": -2.6}], "in_r²SCAN": {"bader_charge_without_and_with_the_hole_e": [0.98, 0.34], "species'_gain_of_bader_electrons_with_the_hole": 0.85, "correction_for_the_hole's_images_already_included_eV": -0.01}}, {"line": "O 1s", "atom": "O7", "which_is": "O in C2CoNO3, bonded to C", "atoms_like_it_with_itself": 2, "bond_lengths_ang": {"C": [1.14]}, "height_over_the_clean_face's_outermost_heavy_atom_ang": 3.1, "binding_energy_eV": {"r²SCAN": 532.68, "RPBE": 532.62, "PBEsol": 532.71}, "shifts": [{"from": "free Co(CO)3(NO)'s O bonded to C", "eV": {"r²SCAN": -2.12, "RPBE": -2.18, "PBEsol": -2.17}, "initial-state_part_in_r²SCAN_eV": 0.24, "final-state_part_in_r²SCAN_eV": -2.36}], "in_r²SCAN": {"bader_charge_without_and_with_the_hole_e": [-1.14, -0.72], "species'_gain_of_bader_electrons_with_the_hole": 0.77, "correction_for_the_hole's_images_already_included_eV": -0.03}}, {"line": "Co 2p3/2", "atom": "Co8", "which_is": "surface Co bonded to 7 Si, and to C of the species", "atoms_like_it_with_itself": 1, "bond_lengths_ang": {"Si": "2.31 to 2.57", "species C": [1.73]}, "height_over_the_clean_face's_outermost_heavy_atom_ang": -0.3, "binding_energy_eV": {"r²SCAN": 779.08, "RPBE": 779.1, "PBEsol": 779.09}, "shifts": [{"from": "the substrate's own line", "eV": {"r²SCAN": 0.54, "RPBE": 0.5, "PBEsol": 0.5}, "initial-state_part_in_r²SCAN_eV": 0.62, "final-state_part_in_r²SCAN_eV": -0.08}], "in_r²SCAN": {"bader_charge_without_and_with_the_hole_e": [-0.63, -0.45], "correction_for_the_hole's_images_already_included_eV": 0.0}}, {"line": "Si 2p3/2", "atom": "Si9", "which_is": "surface Si bonded to 3 Co and Si, and to Co of the species", "atoms_like_it_with_itself": 1, "bond_lengths_ang": {"Co": [2.22, 2.26, 2.32], "Si": [2.55], "species Co": [2.55]}, "height_over_the_clean_face's_outermost_heavy_atom_ang": 0.1, "binding_energy_eV": {"r²SCAN": 99.08, "RPBE": 99.2, "PBEsol": 99.32}, "shifts": [{"from": "the substrate's own line", "eV": {"r²SCAN": -0.31, "RPBE": -0.3, "PBEsol": -0.25}, "initial-state_part_in_r²SCAN_eV": -0.1, "final-state_part_in_r²SCAN_eV": -0.21}], "in_r²SCAN": {"bader_charge_without_and_with_the_hole_e": [0.58, -0.3], "correction_for_the_hole's_images_already_included_eV": 0.0}}, {"line": "Co 2p3/2", "atom": "Co10", "which_is": "surface Co bonded to 7 Si, and to Co of the species", "atoms_like_it_with_itself": 1, "bond_lengths_ang": {"Si": "2.22 to 2.32", "species Co": [2.61]}, "height_over_the_clean_face's_outermost_heavy_atom_ang": -0.7, "binding_energy_eV": {"r²SCAN": 778.32, "RPBE": 778.38, "PBEsol": 778.37}, "shifts": [{"from": "the substrate's own line", "eV": {"r²SCAN": -0.22, "RPBE": -0.22, "PBEsol": -0.22}, "initial-state_part_in_r²SCAN_eV": -0.14, "final-state_part_in_r²SCAN_eV": -0.08}], "in_r²SCAN": {"bader_charge_without_and_with_the_hole_e": [-1.27, -0.94], "correction_for_the_hole's_images_already_included_eV": 0.0}}], "agreement_of_the_functionals": {"shifts_whose_sign_they_agree_on": 11, "shifts_whose_sign_they_disagree_on": 0, "their_mean_span": "0.06 eV, or 3% of the shifts' mean size"}, "clean_face's_top_atoms'_binding_energies_in_r²SCAN_eV": ["Si bonded to 3 Co and 3 Si, 0.0 Å deep: 98.54", "Co bonded to 7 Si, 0.7 Å deep: 778.24", "Si bonded to 4 Co and 3 Si, 1.4 Å deep: 99.23", "Si bonded to 4 Co, 2.9 Å deep: 99.33"], "structure": {"about": "In Å, with z along the outward normal. The atoms with lines are numbered, and the rest of the species and the slab's nearest atoms follow.", "cell_ang": [[11.259, 0.0, 0.0], [-5.629, 9.75, 0.0], [0.0, 0.0, 21.0]], "atoms": ["Co1 0.00 0.00 0.00", "C2 1.72 -3.25 -0.43", "O3 -0.98 -2.20 1.40", "N4 -0.61 -1.38 0.68", "O5 1.78 -3.27 0.72", "C6 1.57 0.44 0.66", "O7 2.52 0.70 1.24", "Co8 1.62 -3.21 -2.16", "Si9 1.55 -0.92 -1.80", "Co10 -0.29 0.02 -2.60", "C -0.95 1.35 0.67", "O -1.53 2.11 1.29", "Si -0.26 2.14 -1.84", "Si -0.27 0.01 -4.85", "Co 3.47 0.00 -2.55", "Si -2.15 -1.06 -1.89", "Si -2.15 1.11 -3.33", "Si -0.24 -2.17 -3.28", "Si 3.58 -4.38 -1.85", "Si -0.36 -4.37 -1.84", "Si 1.61 1.11 -3.34", "Si 3.48 -2.17 -3.27", "Si 1.62 -5.37 -3.26", "Si 1.61 -3.23 -4.73", "Si 3.48 2.19 -1.88"]}, "run_times": ["the ground state of a slab in VASP, in PBEsol and then RPBE and then r²SCAN (90 atoms): 1,685 s on 16 vCPUs (AMD EPYC).", "a core hole of a slab in VASP, in PBEsol and then RPBE and then r²SCAN, 10 runs (90 atoms): 1,135 to 2,216 s each on 16 vCPUs (AMD EPYC, Intel Xeon)."]}